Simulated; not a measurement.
{"material": "amorphous SiO₂/largely crystalline HfO₂ with an oxide layer of 75% Ra and 25% Ta", "family": "dipole layers between amorphous silica and largely crystalline hafnia", "design": {"dopant": "Ra", "codopant": "Ta", "share": 25}, "added_cations_1e14_per_cm2": {"Ra": 5.44, "Ta": 1.81}, "method": "Learned potentials made this structure. NEP89 quenched the two films, and PET-MAD relaxed them, and then, with every mass set to 25 u, melted the middle of the stack at 5000 K, held it at 3200 K for 4.5 ps, cooled it to 1400 K in 9 ps and then to 100 K, and relaxed it. r²SCAN at 500 eV (PAW, Γ point, dipole correction) then relaxed it for up to 12 steps, towards 0.12 eV/Å. Atoms tagged 0 stayed where the potentials put them, and those tagged 2 moved as one body. The undoped stacks' and crystalline oxides' values were calculated beforehand in the DFT code, with the same PAW files. A threshold shift is the vacuum step of a blank, which is the same stack with a layer of HfO₂, less this stack's.", "check_against_measurements": "This method missed its check: for six elements, differences between mean shifts were 0.32 V off, where 0.25 was allowed and predicting no change gives 0.44. That supports a large change's direction, and not its size. The other quantities are unchecked. No measured shift was compared for Ra.", "limits": "There is no silicon channel, gate metal or fixed charge, and the layer was put at the interface by hand. The potentials have no explicit long-range electrostatics. PET-MAD's energies favour large dipoles more than r²SCAN's do, so it probably exaggerates differences between layers. The slab's free faces can set its gap. The melt's height is fixed by an assumed volume for each oxide, which the added thickness mostly repeats.", "note": "This is one small glass. Its step scatters from glass to glass by 0.6 to 1.2 V, depending on the layer, so only the mean of many is a prediction. A state's shares are as the DFT code divides it among the atoms, and another division would give other shares.", "zero_of_the_shifts": "The blank only adds HfO₂ to HfO₂, which should shift nothing, yet its vacuum step lies 0.26 ± 0.05 V from that of the stack with no layer, for an unknown cause. So the zero of these shifts is unsure by about that much, and those from the blank were mostly more negative than the measured ones.", "threshold_shift_of_all_cells_V": {"mean": -0.951, "standard_error": 0.089, "cells": 128, "mean_from_the_stack_with_no_layer": -0.686}, "r2SCAN": {"vacuum_step_hafnia_less_silica_eV": -0.506, "slab_gap_eV": 4.124, "highest_filled_state_shares": {"O": 0.9, "Si": 0.0, "Hf": 0.04, "Ra": 0.05, "Ta": 0.0}, "lowest_empty_state_shares": {"O": 0.48, "Si": 0.01, "Hf": 0.45, "Ra": 0.05, "Ta": 0.01}, "threshold_shift_V": -1.334, "largest_force_left_eV_per_angstrom": 0.076, "dopants": {"Ra": {"effective_coordination_number": 6.81, "oxygen_bond_angstrom": 2.876, "share_of_its_oxygens_on_Si": 0.4, "share_of_its_oxygens_on_Hf": 0.53}, "Ta": {"effective_coordination_number": 4.02, "oxygen_bond_angstrom": 1.867, "share_of_its_oxygens_on_Si": 0.56, "share_of_its_oxygens_on_Hf": 0.11}}, "Si_O_Si_bridges": 43, "oxygens_on_one_Si": 10, "O_O_bonds": 0}, "structure_from_the_learned_potentials": {"cell_angstrom": [10.5, 10.5, 30.0], "elements": "O Si O Si O O Si Si O Si O Si O O O O Si O O O O Si Si O O O Si O O O O O Si O O O O Si O O O O Si O O Si Si Si O O O Si O O Si O O O O O O Si Si O O O O O Si Si Si Si O Hf O O Hf O O O Hf Hf O O O Hf O Hf O Hf O O Hf O O O O Hf O O O O O Hf Hf O O Hf Hf O O Hf Hf O Hf O O Hf O O O O O O O O Hf O Hf O Hf O O O O O O Hf O O O Hf Hf Hf O O Ra Ta Ta O O O Ra O O O O O Ra Ra O Ra Ra", "tags": "0011100001111100010101111001100101010111011010111111001101100000000000111122222221121211112122221211111121212222222221211112222111221212111121111111111111111111111", "positions_angstrom": [[10.264, 2.8, 5.489], [2.263, 7.018, 7.033], [2.986, 4.305, 12.627], [7.331, 10.494, 12.086], [4.527, 8.605, 9.983], [3.798, 2.827, 8.278], [10.419, 5.594, 7.528], [8.931, 3.667, 5.997], [3.517, 6.931, 6.03], [7.628, 6.572, 14.0], [6.638, 5.82, 15.013], [3.482, 3.172, 9.779], [7.694, 4.148, 11.463], [7.455, 9.224, 17.382], [2.628, 7.058, 8.613], [5.298, 7.05, 7.854], [6.586, 6.3, 8.446], [7.276, 1.583, 11.647], [7.691, 7.498, 8.511], [8.814, 6.468, 10.671], [1.378, 5.684, 6.85], [4.445, 1.907, 11.425], [3.527, 3.368, 13.863], [9.155, 2.485, 9.991], [0.494, 0.083, 11.202], [4.754, 1.205, 6.336], [3.985, 2.627, 6.674], [6.965, 9.59, 10.737], [0.85, 10.415, 13.83], [5.816, 10.239, 8.307], [1.142, 0.468, 6.119], [4.531, 4.356, 14.715], [9.658, 3.0, 8.559], [2.928, 1.957, 10.748], [2.437, 2.69, 6.125], [9.336, 2.674, 12.819], [10.167, 6.987, 8.305], [7.433, 5.7, 11.166], [2.56, 4.455, 9.981], [2.562, 2.581, 14.817], [7.506, 3.908, 5.211], [1.948, 8.627, 10.551], [5.58, 9.839, 9.9], [3.308, 9.922, 7.429], [10.469, 8.351, 12.521], [5.055, 7.336, 6.266], [0.671, 9.508, 10.011], [9.07, 7.464, 9.38], [6.354, 5.822, 9.968], [6.374, 10.184, 13.369], [9.694, 8.822, 9.938], [2.528, 5.234, 11.406], [1.452, 8.335, 6.525], [1.031, 9.946, 8.525], [3.169, 7.71, 9.983], [4.956, 3.2, 10.565], [5.306, 8.948, 6.043], [3.399, 6.568, 11.103], [6.946, 6.487, 12.503], [5.923, 6.235, 5.401], [10.247, 4.506, 8.711], [1.723, 9.815, 7.104], [6.281, 4.722, 5.972], [6.855, 5.044, 7.462], [4.933, 3.802, 6.044], [8.547, 2.899, 7.38], [9.44, 5.187, 6.307], [0.447, 2.175, 7.974], [0.943, 2.064, 6.404], [4.836, 10.209, 7.001], [10.404, 10.022, 12.632], [8.518, 2.707, 11.482], [0.88, 2.62, 20.693], [0.625, 9.577, 19.097], [0.599, 6.387, 24.726], [0.593, 8.829, 24.787], [9.348, 2.441, 24.364], [2.344, 6.436, 22.767], [4.094, 6.386, 24.724], [2.345, 1.189, 22.783], [2.344, 7.682, 24.356], [6.96, 9.506, 15.279], [9.225, 0.249, 18.962], [9.345, 9.161, 22.974], [4.074, 0.02, 21.184], [5.847, 2.441, 24.365], [1.152, 3.452, 17.601], [7.658, 3.994, 19.182], [8.098, 8.01, 14.525], [2.549, 6.509, 20.592], [5.842, 6.44, 22.766], [2.15, 0.454, 18.914], [0.598, 5.024, 23.249], [2.345, 3.907, 22.967], [7.596, 8.829, 24.789], [0.596, 3.586, 24.783], [3.542, 6.389, 16.574], [9.345, 7.685, 24.357], [7.721, 10.493, 21.118], [4.137, 2.35, 20.07], [7.676, 5.173, 21.081], [6.017, 5.152, 18.96], [7.069, 2.974, 17.494], [9.188, 6.543, 20.653], [4.095, 10.276, 23.265], [0.513, 5.571, 21.055], [9.348, 6.437, 22.77], [0.54, 4.057, 19.323], [7.597, 10.277, 23.267], [5.847, 3.912, 22.97], [7.597, 1.144, 24.742], [2.346, 2.439, 24.365], [0.595, 10.276, 23.266], [9.349, 3.907, 22.965], [7.599, 5.023, 23.246], [0.599, 1.142, 24.742], [4.094, 8.827, 24.785], [9.36, 1.437, 20.646], [4.097, 1.141, 24.74], [6.147, 0.18, 19.054], [7.305, 2.498, 20.498], [5.37, 8.243, 15.479], [0.498, 0.073, 21.052], [5.847, 9.165, 22.977], [7.599, 3.586, 24.78], [5.846, 1.193, 22.783], [5.845, 7.683, 24.356], [8.812, 10.252, 12.666], [7.8, 9.264, 19.39], [8.202, 0.694, 15.723], [4.095, 5.023, 23.248], [2.344, 9.162, 22.974], [5.632, 0.496, 16.23], [9.346, 1.188, 22.784], [4.085, 5.197, 21.19], [7.594, 6.389, 24.72], [9.032, 5.721, 13.799], [2.473, 1.317, 20.655], [2.174, 5.339, 19.064], [0.871, 9.243, 17.176], [4.095, 3.584, 24.781], [7.1, 0.998, 17.375], [5.69, 1.257, 20.701], [5.732, 6.255, 20.592], [4.484, 2.183, 13.028], [4.318, 7.486, 20.007], [7.179, 3.038, 14.411], [0.069, 6.579, 13.014], [4.664, 6.415, 15.108], [3.777, 7.024, 13.693], [9.304, 5.362, 18.976], [9.377, 2.834, 19.177], [3.839, 3.76, 17.624], [1.154, 6.644, 14.394], [1.752, 8.087, 19.677], [9.576, 8.17, 19.491], [7.289, 7.639, 20.431], [4.913, 0.435, 10.944], [4.004, 9.028, 17.912], [0.512, 6.737, 16.891], [0.98, 5.652, 11.672], [0.497, 1.312, 16.008], [3.408, 9.558, 13.414]]}, "structure_after_r2SCAN": {"cell_angstrom": [10.5, 10.5, 30.0], "elements": "O Si O Si O O Si Si O Si O Si O O O O Si O O O O Si Si O O O Si O O O O O Si O O O O Si O O O O Si O O Si Si Si O O O Si O O Si O O O O O O Si Si O O O O O Si Si Si Si O Hf O O Hf O O O Hf Hf O O O Hf O Hf O Hf O O Hf O O O O Hf O O O O O Hf Hf O O Hf Hf O O Hf Hf O Hf O O Hf O O O O O O O O Hf O Hf O Hf O O O O O O Hf O O O Hf Hf Hf O O Ra Ta Ta O O O Ra O O O O O Ra Ra O Ra Ra", "tags": "0011100001111100010101111001100101010111011010111111001101100000000000111122222221121211112122221211111121212222222221211112222111221212111121111111111111111111111", "positions_angstrom": [[10.264, 2.8, 5.489], [2.263, 7.018, 7.033], [2.856, 4.254, 12.556], [7.327, 10.528, 12.086], [4.534, 8.588, 9.977], [3.798, 2.827, 8.278], [10.419, 5.594, 7.528], [8.931, 3.667, 5.997], [3.517, 6.931, 6.03], [7.52, 6.607, 13.935], [6.52, 5.876, 14.951], [3.43, 3.174, 9.765], [7.665, 4.161, 11.468], [7.152, 9.184, 17.326], [2.628, 7.058, 8.613], [5.298, 7.05, 7.854], [6.586, 6.3, 8.446], [7.266, 1.61, 11.631], [7.691, 7.498, 8.511], [8.775, 6.459, 10.658], [1.378, 5.684, 6.85], [4.386, 1.904, 11.398], [3.433, 3.374, 13.814], [9.145, 2.506, 9.992], [0.478, 0.074, 11.188], [4.754, 1.205, 6.336], [3.985, 2.627, 6.674], [6.952, 9.617, 10.735], [0.856, 10.389, 13.796], [5.816, 10.239, 8.307], [1.142, 0.468, 6.119], [4.453, 4.384, 14.601], [9.658, 3.0, 8.559], [2.88, 1.938, 10.694], [2.437, 2.69, 6.125], [9.333, 2.698, 12.825], [10.167, 6.987, 8.305], [7.384, 5.701, 11.156], [2.49, 4.441, 9.921], [2.504, 2.611, 14.82], [7.506, 3.908, 5.211], [1.958, 8.622, 10.55], [5.568, 9.84, 9.904], [3.308, 9.922, 7.429], [10.427, 8.32, 12.514], [5.055, 7.336, 6.266], [0.678, 9.499, 10.016], [9.066, 7.46, 9.382], [6.323, 5.796, 9.942], [6.334, 10.26, 13.335], [9.698, 8.815, 9.921], [2.443, 5.224, 11.353], [1.452, 8.335, 6.525], [1.031, 9.946, 8.525], [3.173, 7.697, 9.994], [4.894, 3.214, 10.565], [5.306, 8.948, 6.043], [3.392, 6.505, 11.05], [6.834, 6.528, 12.433], [5.923, 6.235, 5.401], [10.247, 4.506, 8.711], [1.723, 9.815, 7.104], [6.281, 4.722, 5.972], [6.855, 5.044, 7.462], [4.933, 3.802, 6.044], [8.547, 2.899, 7.38], [9.44, 5.187, 6.307], [0.447, 2.175, 7.974], [0.943, 2.064, 6.404], [4.836, 10.209, 7.001], [10.399, 9.988, 12.618], [8.51, 2.729, 11.494], [0.61, 2.641, 20.546], [0.333, 9.583, 18.922], [0.284, 6.406, 24.611], [0.279, 8.847, 24.673], [9.034, 2.459, 24.25], [2.03, 6.455, 22.652], [3.78, 6.404, 24.61], [2.031, 1.207, 22.668], [2.03, 7.701, 24.242], [6.82, 9.511, 15.26], [8.901, 0.26, 18.838], [9.03, 9.18, 22.86], [3.764, 0.031, 21.072], [5.533, 2.459, 24.25], [0.76, 3.607, 17.416], [7.357, 3.998, 19.073], [7.956, 8.061, 14.427], [2.256, 6.533, 20.462], [5.528, 6.459, 22.652], [1.841, 0.492, 18.783], [0.283, 5.042, 23.134], [2.031, 3.925, 22.853], [7.282, 8.847, 24.675], [0.281, 3.604, 24.669], [3.42, 6.412, 16.461], [9.031, 7.703, 24.243], [7.418, 10.49, 21.024], [3.837, 2.356, 19.947], [7.369, 5.16, 20.975], [5.71, 5.13, 18.848], [6.775, 2.986, 17.382], [8.879, 6.538, 20.529], [3.781, 10.294, 23.151], [0.202, 5.581, 20.945], [9.034, 6.455, 22.656], [0.223, 4.081, 19.192], [7.282, 10.295, 23.153], [5.533, 3.93, 22.855], [7.282, 1.162, 24.628], [2.032, 2.457, 24.251], [0.281, 10.294, 23.151], [9.035, 3.925, 22.851], [7.284, 5.041, 23.132], [0.284, 1.16, 24.627], [3.779, 8.846, 24.671], [9.075, 1.424, 20.529], [3.782, 1.16, 24.626], [5.856, 0.177, 18.962], [6.98, 2.502, 20.379], [5.178, 8.3, 15.327], [0.203, 0.089, 20.941], [5.532, 9.184, 22.863], [7.285, 3.604, 24.665], [5.532, 1.211, 22.668], [5.53, 7.702, 24.242], [8.811, 10.258, 12.628], [7.504, 9.248, 19.319], [8.031, 0.693, 15.722], [3.781, 5.041, 23.134], [2.03, 9.18, 22.86], [5.449, 0.511, 16.136], [9.032, 1.206, 22.67], [3.775, 5.212, 21.094], [7.279, 6.407, 24.606], [8.892, 5.724, 13.734], [2.175, 1.325, 20.524], [1.912, 5.315, 18.988], [0.572, 9.278, 17.045], [3.78, 3.602, 24.667], [6.893, 1.007, 17.332], [5.374, 1.265, 20.586], [5.415, 6.232, 20.465], [4.387, 2.172, 12.998], [4.025, 7.473, 19.88], [7.019, 3.052, 14.384], [-0.035, 6.525, 12.946], [4.531, 6.453, 14.994], [3.608, 7.052, 13.601], [8.996, 5.379, 18.854], [9.075, 2.834, 19.09], [3.573, 3.762, 17.456], [1.039, 6.446, 14.32], [1.474, 8.076, 19.474], [9.289, 8.217, 19.495], [6.977, 7.608, 20.31], [4.876, 0.444, 10.912], [3.778, 9.097, 17.826], [0.572, 6.638, 16.864], [0.903, 5.672, 11.557], [0.283, 1.405, 15.867], [3.452, 9.681, 13.432]]}, "run_times": ["melt and quench of 2 cells with the learned potential PET-MAD, 64 runs (163 atoms): 2,093 to 5,482 s each on 4 vCPUs (AMD EPYC, Intel Xeon).", "r²SCAN relaxation, 128 runs (163 atoms): 359 to 2,235 s each on 16 vCPUs (AMD EPYC, Intel Xeon).", "HSE06 single point, 4 runs (163 atoms): 521 to 1,198 s each on 16 vCPUs (AMD EPYC, Intel Xeon)."]}